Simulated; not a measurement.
{"formula": "C6H14N4", "space_group": "C2/c", "property": "electric field gradients and quadrupole couplings", "method": {"name": "r²SCAN+rVV10", "program": "dft", "known_error": "In our tests on 74 crystals, 83 quadrupole couplings of various elements lay typically 10% from the measured ones, and within 25% four times in five, though small ones can be far off."}, "notes": ["The gradients are for atoms at rest. Vzz is the tensor's principal value of largest size. A coupling is the size of eQVzz/h, for the isotope's tabulated quadrupole moment Q (Stone, IAEA, INDC(NDS)-0833, 2021). A site's number counts its element's sites in the structure's order.", "Our tests had no ²H, and no ¹⁴N in a molecule. Where water or a CH₃, NH₃ or NH₄ group turns, a measured coupling is an average, and can be far smaller.", "The remaining notes are on the crystal's structure and ground state.", "In a crystal of molecules, the gap in r²SCAN+rVV10 was typically 35 to 45% narrower than by G₀W₀ in our tests."], "caution": "Some of these results are doubtful; see the notes after them.", "structure": {"cell": {"a": 10.666, "b": 10.225, "c": 8.696, "beta": 124.83}, "sites": [["C", "8f", 0.1052, 0.1167, 0.4773], ["C", "8f", 0.1585, 0.4621, 0.2281], ["C", "8f", 0.1787, 0.1966, 0.7812], ["H", "8f", -0.004, 0.1615, 0.4309], ["H", "8f", 0.0846, 0.0176, 0.421], ["H", "8f", 0.059, 0.3974, 0.1667], ["H", "8f", 0.0726, 0.2526, 0.7017], ["H", "8f", 0.1573, 0.1731, 0.4198], ["H", "8f", 0.1453, 0.4809, 0.6134], ["H", "8f", 0.1615, 0.4724, 0.829], ["N", "8f", 0.2013, 0.1121, 0.6796], ["N", "8f", 0.2243, 0.293, 0.039]], "relaxed_in": "r²SCAN+rVV10", "starting_structure": "a measured one from the Crystallography Open Database"}, "values": {"sites": {"C1": {"Vzz_1e21_V_per_m2": 2.86, "asymmetry": 0.2}, "C2": {"Vzz_1e21_V_per_m2": 2.9, "asymmetry": 0.29}, "C3": {"Vzz_1e21_V_per_m2": 2.11, "asymmetry": 0.81}, "H1": {"Vzz_1e21_V_per_m2": 2.69, "asymmetry": 0.08, "isotope": "2H", "quadrupole_coupling_size_MHz": 0.186, "highest_NQR_line_MHz": 0.143}, "H2": {"Vzz_1e21_V_per_m2": 2.72, "asymmetry": 0.08, "isotope": "2H", "quadrupole_coupling_size_MHz": 0.188, "highest_NQR_line_MHz": 0.145}, "H3": {"Vzz_1e21_V_per_m2": 2.72, "asymmetry": 0.07, "isotope": "2H", "quadrupole_coupling_size_MHz": 0.188, "highest_NQR_line_MHz": 0.145}, "H4": {"Vzz_1e21_V_per_m2": 2.59, "asymmetry": 0.08, "isotope": "2H", "quadrupole_coupling_size_MHz": 0.179, "highest_NQR_line_MHz": 0.138}, "H5": {"Vzz_1e21_V_per_m2": 2.65, "asymmetry": 0.07, "isotope": "2H", "quadrupole_coupling_size_MHz": 0.183, "highest_NQR_line_MHz": 0.141}, "H6": {"Vzz_1e21_V_per_m2": 2.77, "asymmetry": 0.07, "isotope": "2H", "quadrupole_coupling_size_MHz": 0.192, "highest_NQR_line_MHz": 0.147}, "H7": {"Vzz_1e21_V_per_m2": 2.61, "asymmetry": 0.08, "isotope": "2H", "quadrupole_coupling_size_MHz": 0.18, "highest_NQR_line_MHz": 0.139}, "N1": {"Vzz_1e21_V_per_m2": -9.88, "asymmetry": 0.08, "Vzz_axis": "at 85° to its shortest bond (to C)", "isotope": "14N", "quadrupole_coupling_size_MHz": 4.88, "highest_NQR_line_MHz": 3.76}, "N2": {"Vzz_1e21_V_per_m2": -7.54, "asymmetry": 0.93, "Vzz_axis": "at 41° to its shortest bond (to C)", "isotope": "14N", "quadrupole_coupling_size_MHz": 3.73, "highest_NQR_line_MHz": 3.66}}}, "ground_state": {"method": "r²SCAN+rVV10", "program": "dft", "energy_above_hull_meV_per_atom": 200, "magnetic_order": "none"}, "notes_on_the_results": {"notes": ["By Löwdin's projections, N1's p orbital along the axis of Vzz holds 1.61 electrons, and the two across it 1.16 each on average; N2's p orbital along the axis of Vzz holds 1.53 electrons, and the two across it 1.16 each on average. These counts move charge from anions to cations, so they compare only between sites with like neighbours, and to about 0.03 electron. In our tests such counts followed large changes of a gradient, but not always those of about 10%.", "Where the asymmetry is near 1, Vzz's sign and axis say little.", "The remaining notes are on the crystal's structure and ground state.", "Its volume ends 7% smaller and its cell's b ends 6% shorter than in the measured structure from which it began. The calculation leaves out thermal and zero-point expansion."]}, "run_times": {"this_property": ["r²SCAN+rVV10 single point with electric field gradients (48 atoms, 100 k-points): 9 s on 16 vCPUs (AMD EPYC).", "r²SCAN+rVV10 single point (48 atoms, 100 k-points): 13 s on 16 vCPUs (AMD EPYC).", "Together these used 5.9 vCPU-minutes."]}}